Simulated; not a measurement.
{"formula": "K2Cd(O2)(SeO4)2", "space_group": "P-1", "property": "refractive index and optical absorption", "method": {"name": "r²SCAN by independent particles, moved to HSE06's gap, without excitons, local fields, phonons or spin–orbit coupling", "program": "dft", "known_error": "We have no test on magnets, and in our tests on 54 other crystals with direct gaps over 1.2 eV, it missed the refractive index measured below the gap by 3% on average."}, "notes": ["In a magnet one shift for all transitions is crude, and those within an ion's own shell, which colour many such crystals, are missing.", "The onsets share the error of HSE06's gap. We have no test on such magnets, and in our tests on 44 magnetic insulators of 3d metals HSE06 missed the measured gap by 0.7 eV on average.", "Coordinates of k are in the reciprocal axes of the conventional cell.", "The remaining notes are on the crystal's structure and ground state.", "Where the moments lie on non-metals, the gap in r²SCAN can be far narrower than a hybrid functional's.", "r²SCAN can choose the wrong magnetic order, or give one to a crystal that really has none."], "caution": "The crystal's structure or ground state is in some doubt; see the notes after the results.", "structure": {"cell": {"a": 5.25, "b": 6.93, "c": 7.323, "alpha": 75.01, "beta": 81.75, "gamma": 70.33}, "sites": [["K", "2i", 0.3382, 0.3268, 0.3258], ["Cd", "1a", 0, 0, 0], ["Se", "2i", 0.343, 0.2806, 0.8172], ["O", "2i", 0.0922, 0.9876, 0.4404], ["O", "2i", 0.1554, 0.262, 0.02], ["O", "2i", 0.2257, 0.5025, 0.6644], ["O", "2i", 0.336, 0.0812, 0.7345], ["O", "2i", 0.3489, 0.7336, 0.1396]], "relaxed_in": "r²SCAN", "starting_structure": "a calculated one from the Alexandria database"}, "values": {"refractive_index_at_long_wavelengths": 1.62, "electronic_permittivity": 2.62, "refractive_index_at_589_nm": 1.64, "refractive_index_at_589_nm_by_polarisation": {"at 37° from c": 1.61, "at 58° from a": 1.62, "at 36° from a": 1.67}, "birefringence_at_long_wavelengths": 0.057, "birefringence_at_589_nm": 0.061, "abbe_number": 48, "onset_of_direct_absorption_at_1_per_μm_eV": 4.11, "onset_above_band_gap_eV": 0.11, "onset_of_direct_absorption_at_10_per_μm_eV": 6.88, "direct_absorption_at_589_nm_per_μm": 0, "efficiency_of_an_ideal_solar_cell_0.5_μm_thick_by_direct_absorption_percent": 0.0}, "ground_state": {"method": "r²SCAN", "program": "dft", "energy_above_hull_meV_per_atom": 17, "magnetic_order": "ferromagnetic", "kind_of_order_is_decided_in_this_method": false}, "notes_on_the_results": {"notes": ["Every transition is moved up by 1.61 eV, which makes the least direct gap 4.09 eV, as in HSE06. The band gap in HSE06 is 4.00 eV, and without a phonon or the flip of a spin nothing is absorbed between the two.", "The transition across r²SCAN's least direct gap, at the zone-boundary point k = (0, 0.5, 0), is forbidden or nearly so: its Kane energy 2|p|²/m is under 0.01 eV. No transition at that point up to 3.0 eV higher has a mean Kane energy of 1 eV.", "Some polarisation reaches 1 per μm at 4.09 eV, and at 4.36 eV all of them do, a spread of 0.27 eV. The first polarisation lies at 22° from b and the last at 43° from c, 46° apart. In between, the strongest absorption falls back to 2.0 per μm, at 4.28 eV.", "Up to 11 eV, the mean ε₂, smoothed by 0.1 eV, has peaks of 0.25 at 4.4 eV, 1.6 at 7.5 eV, 2.7 at 9.4 eV and 2.7 at 10.4 eV.", "The remaining notes are on the crystal's structure and ground state.", "The magnetic order is undecided, since the lowest states are too close to rank with confidence.", "The gap depends on the order: in r²SCAN and on the same k-points, another state, with opposed spins and no net moment, has a gap that is 0.06 eV wider."]}, "run_times": {"this_property": ["HSE06 single point with band energies (15 atoms, 36 k-points, bands at 6 k-points, spin-polarised): 56 s on 16 vCPUs (Intel Xeon).", "r²SCAN single point with independent-particle optics (15 atoms, 192 k-points, 48-point k-mesh for the optics, 116 bands, k·p interpolation between the k-points, spin-polarised): 64 s on 16 vCPUs (Intel Xeon).", "r²SCAN single point with independent-particle optics (15 atoms, 192 k-points, 1 k-point for the optics, 23 empty bands, spin-polarised): 55 s on 16 vCPUs (Intel Xeon).", "Together these used 47 vCPU-minutes."]}}